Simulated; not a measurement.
{"formula": "CaHf(AsO4)2", "space_group": "I-4m2", "property": "lattice thermal conductivity", "of": {"temperature_K": 300}, "method": {"name": "the phonons' Boltzmann equation with three-phonon, four-phonon and isotope scattering, and wave-like tunnelling between branches, on forces from r²SCAN", "program": "The DFT code, phono3py 4.13 and FourPhonon 1.3, with our own scripts for the force constants", "known_error": "In our test of r²SCAN near 300 K on 44 crystals that are bonded in three dimensions, it lay typically 13% above single crystals' measured values and 50% above polycrystals', and one in ten was off by a factor of 2."}, "notes": ["The crystal is taken as perfectly ordered, and any mixing of its elements on one kind of site, as in a solid solution, would usually lower the conductivity, and greatly if their masses differ widely.", "The conductivity is a mean over directions, for the perfect lattice as it is at 0 K, whether or not that survives to this temperature.", "The force constants were fitted to the forces in 118 randomly displaced supercells, with Born charges found by perturbation theory with r²SCAN.", "The strongest bonds set the cubic forces' share, which says little of a loosely held atom.", "The carriers' medians are weighted by the heat that each mode carries, and that of the free path needn't be the product of the other two. These medians follow whichever modes still carry the heat, so more scattering can raise them.", "Branches are counted from the lowest at each wavevector.", "The phonons' mesh has 686 wavevectors, and a listed mode's share of the heat is that of all its equivalent wavevectors together. The modes nearest Γ also stand for the longer waves that the mesh misses, so their shares, and those of the lowest frequencies, depend on the mesh.", "Tunnelling between branches is in the conductivity, and is left out of the shares of the heat and of the medians.", "An element's sites are numbered in the order in which the structure lists them.", "Wavevectors q are in the reciprocal axes of the conventional cell.", "The values leave out spin–orbit coupling.", "The remaining notes are on the crystal's structure and ground state.", "The gap in r²SCAN is typically 20 to 30% too narrow, by our tests."], "structure": {"cell": {"a": 6.919, "c": 6.136}, "sites": [["Ca", "2a", 0, 0, 0], ["Hf", "2c", 0, 0.5, 0.25], ["As", "2b", 0, 0, 0.5], ["As", "2d", 0, 0.5, 0.75], ["O", "8i", 0.1926, 0, 0.6694], ["O", "8i", 0.3236, 0, 0.0608]], "relaxed_in": "r²SCAN", "starting_structure": "a calculated one from the Alexandria database"}, "values": {"conductivity_W_per_m_K": 7.4, "conductivity_by_axis_W_per_m_K": {"a": 6.8, "b": 6.8, "c": 8.8}, "isotopically_pure_conductivity_W_per_m_K": 7.5, "conductivity_in_100_nm_grains_W_per_m_K": 5.0, "conductivity_by_axis_within_one_100_nm_grain_W_per_m_K": {"a": 4.6, "b": 4.6, "c": 5.8}, "frequency_below_which_heat_is_carried_in_100_nm_grains_cm-1": {"50%": 84, "90%": 250}, "percent_of_heat_by_the_lowest_three_branches_in_100_nm_grains": 68, "lattice_thermal_diffusivity_mm2_per_s": 3.0, "isochoric_heat_capacity_MJ_per_m3_K": 2.46, "heat_carriers": {"median_free_path_nm": 36, "median_speed_km_per_s": 3.3, "median_lifetime_ps": 10.0, "percent_of_heat_capacity_that_carries_half_the_heat": 1.1}, "frequency_below_which_heat_is_carried_cm-1": {"50%": 73, "90%": 196}, "percent_of_heat_by_frequency_cm-1": {"0 to 50": 27, "50 to 100": 45, "100 to 150": 12, "150 to 200": 7, "200 to 250": 2, "250 to 300": 3, "over 300": 4}, "percent_of_heat_by_branch": {"1": 34, "2": 26, "3": 19, "4": 3, "5": 2, "6": 2, "7 to 36": 14}, "modes_that_carry_the_most_heat": [{"branch": 3, "at": "q = (1/7, 0, 1/7)", "equivalent_wavevectors": 8, "frequency_cm-1": 74, "speed_km_per_s": 6.9, "lifetime_ps": 14, "percent_of_heat": 4.7}, {"branch": 2, "at": "q = (1/7, 0, 0)", "equivalent_wavevectors": 4, "frequency_cm-1": 25, "speed_km_per_s": 3.6, "lifetime_ps": 85, "percent_of_heat": 4.5}, {"branch": 1, "at": "q = (1/7, 0, 0)", "equivalent_wavevectors": 4, "frequency_cm-1": 15, "speed_km_per_s": 2.1, "lifetime_ps": 210, "percent_of_heat": 3.7}, {"branch": 1, "at": "q = (1/7, 0, 1/7)", "equivalent_wavevectors": 8, "frequency_cm-1": 31, "speed_km_per_s": 3.2, "lifetime_ps": 47, "percent_of_heat": 3.5}, {"branch": 3, "at": "q = (0, 0, 1/7)", "equivalent_wavevectors": 2, "frequency_cm-1": 63, "speed_km_per_s": 7.9, "lifetime_ps": 21, "percent_of_heat": 3.0}, {"branch": 3, "at": "q = (1/7, 1/7, 1/7)", "equivalent_wavevectors": 8, "frequency_cm-1": 81, "speed_km_per_s": 6.4, "lifetime_ps": 10, "percent_of_heat": 2.8}, {"branch": 3, "at": "q = (1/7, 0, 0)", "equivalent_wavevectors": 4, "frequency_cm-1": 47, "speed_km_per_s": 6.5, "lifetime_ps": 14, "percent_of_heat": 2.4}, {"branch": 2, "at": "q = (1/7, 0, 1/7)", "equivalent_wavevectors": 8, "frequency_cm-1": 44, "speed_km_per_s": 4.2, "lifetime_ps": 16, "percent_of_heat": 2.1}], "heat_capacity_weighted_anharmonic_linewidth_percent_of_frequency": 1.7, "cubic_forces_at_classical_thermal_displacements_percent_of_harmonic": 14, "four_phonon_percent_of_heat_carrying_phonons_scattering": 5, "tunnelling_percent_of_conductivity": 4}, "ground_state": {"method": "r²SCAN", "program": "dft", "energy_above_hull_meV_per_atom": 19, "magnetic_order": "none"}, "notes_on_the_results": {"notes": ["The conductivity would be 6% higher without four-phonon scattering, and unchanged in the relaxation-time approximation.", "Our own correction for the longest sound waves, which phono3py's mesh samples poorly, gives 13% of the conductivity.", "The grains' walls are taken to scatter every phonon. The conductivity in grains includes 0.32 W/(m K) of tunnelling, which was calculated again with the walls' scattering added to the modes' widths. The values by axis within one grain include tunnelling.", "Tunnelling isn't calculated again for the mean values without four-phonon scattering and with one isotope of each element, but is held at 0.31 W/(m K).", "By the fitted force constants, the lowest optical mode at Γ is 82 cm⁻¹, moving the atoms mostly perpendicular to c, with 100% of its kinetic energy on O (58% on O2 and 42% on O1); and the lowest mode of the waves that double the cell, at the zone-boundary point q = (0, 0, 1), is 64 cm⁻¹, moving the atoms mostly perpendicular to c, with 44% of its kinetic energy on Hf, 27% on As (18% on As2) and 20% on O (14% on O2). A mode can be low because its atoms are heavy, so these shares needn't show which atom is held most loosely.", "A separate calculation of its harmonic spectrum, by frozen waves, found no imaginary mode at its own wavevectors."]}, "run_times": {"this_property": ["Drawing of randomly displaced supercells: 2 s on 4 vCPUs (AMD EPYC).", "r²SCAN single point, 72 runs: from 8 s (48 atoms, 4 k-points) to 27 s (60 atoms, 6 k-points) on 4 vCPUs, summing to 20 min.", "r²SCAN single point, 50 runs: from 8 s (48 atoms, 12 k-points) to 15 s (60 atoms, 9 k-points) on 16 vCPUs, summing to 8.9 min.", "r²SCAN DFPT permittivity and Born charges with their ground state (12 atoms, 4×4×4 k-mesh, further k-points of its own for the field's response): 19 s on 4 vCPUs (AMD EPYC).", "phono3py and FourPhonon, phonon Boltzmann transport with three-phonon scattering and randomly sampled four-phonon processes, after a fit of force constants to given forces (12 atoms, 686 three-phonon q-points): 3.2 min on 16 vCPUs (AMD EPYC).", "Together these used 4.6 vCPU-hours."]}}